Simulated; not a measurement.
{"formula": "Sc4MgZn5", "space_group": "P4/mmm", "property": "relaxed structure and formation energy", "method": {"name": "r²SCAN", "program": "dft", "known_error": "On alloys and other crystals with few anions or none in our tests, it missed measured formation enthalpies by 0.05 eV per atom and volumes by 1.5% on average. Its competing phases and elements may have used any of our builds. Put on one zero, their energies agreed within 0.13 meV per atom in nine of ten, but about one magnetic run in fifty ended in another state."}, "notes": ["A learned potential took the relaxation's first steps, and DFT finished it. No distortion of lower symmetry was looked for, except any that an order of spins or orbitals brings, so the crystal may be unstable against one.", "The hull is built from a list of measured and predicted phases of these elements, in the same method. Most of those were relaxed by a learned potential and then loosely by DFT, which in a few left the potential's cell as it was.", "In our tests the cohesive energies of 22 transition metals missed by 0.4 eV per atom on average, and a compound carries its elements' errors in proportion.", "The states at the Fermi level are averaged over about 0.1 eV.", "A label such as Sc1 counts that element's sites, in the structure's order.", "The formation energy is relative to hcp Sc (ferromagnetic in r²SCAN, unlike the real metal; the moments lower that metal by about 40 meV per Sc atom), hcp Mg and hcp Zn.", "Our list of phases has no other structure of this formula, so none was compared."], "values": {"formation_energy_eV_per_atom": -0.346, "energy_above_hull_meV_per_atom": 31, "cohesive_energy_eV_per_atom": 2.86, "band_gap_eV": 0.0, "states_at_fermi_level_per_eV_per_atom": 0.65, "unenhanced_sommerfeld_coefficient_mJ_per_K2_per_mol_of_atoms": 1.54, "density_g_per_cm3": 4.83, "volume_Å3_per_atom": 18.25, "magnetic_order": "none", "dimensions_of_bonding": 3, "is_polar": false, "nearest_neighbours_Å": {"Mg–Zn": 2.86, "Sc–Zn": 2.86}, "neighbours": {"Sc1": "8 Zn (4 at 2.87 and 4 at 2.88 Å), 1 Mg at 3.30 Å and 5 Sc at 3.32 Å", "Sc2": "8 Zn (4 at 2.86 and 4 at 2.88 Å) and 6 Sc (5 at 3.32 and 1 at 3.34 Å)", "Mg": "8 Zn at 2.86 Å, 2 Sc at 3.30 Å and 4 Mg at 3.32 Å", "Zn1": "8 Sc at 2.88 Å and 6 Zn at 3.32 Å", "Zn2": "4 Mg at 2.86 Å, 4 Sc at 2.87 Å and 6 Zn (1 at 3.29, 4 at 3.32 and 1 at 3.33 Å)", "Zn3": "8 Sc (4 at 2.86 and 4 at 2.88 Å) and 6 Zn (5 at 3.32 and 1 at 3.33 Å)"}, "lowest_mixture_of_other_formulas": [{"formula": "ScZn", "space_group": "Pm-3m", "share_of_atoms": 0.6, "formation_energy_eV_per_atom": -0.407, "structure_is_from": "the Materials Project"}, {"formula": "ScMgZn2", "space_group": "Fm-3m", "share_of_atoms": 0.4, "formation_energy_eV_per_atom": -0.33, "structure_is_from": "the Materials Project"}], "energy_above_that_mixture_meV_per_atom": 31}, "structure": {"cell": {"a": 3.317, "c": 16.591}, "sites": [["Sc", "2g", 0, 0, 0.199], ["Sc", "2g", 0, 0, 0.3993], ["Mg", "1a", 0, 0, 0], ["Zn", "1d", 0.5, 0.5, 0.5], ["Zn", "2h", 0.5, 0.5, 0.0992], ["Zn", "2h", 0.5, 0.5, 0.3002]], "relaxed_in": "r²SCAN", "before_relaxation": {"source": "a calculated one from the Alexandria database", "space_group": "P4/mmm", "cell": {"a": 3.333, "c": 16.756}, "sites": [["Sc", "2g", 0, 0, 0.1989], ["Sc", "2g", 0, 0, 0.3995], ["Mg", "1a", 0, 0, 0], ["Zn", "1d", 0.5, 0.5, 0.5], ["Zn", "2h", 0.5, 0.5, 0.1003], ["Zn", "2h", 0.5, 0.5, 0.3003]]}}, "notes_on_the_results": {"notes": ["No lower state came from starting with parallel or opposed spins. The first, coarse run had moments, which died in the relaxation."]}, "run_times": {"relaxation_and_ground_state": ["The learned potential PET-MAD, first guess at the structure, which DFT may not use (10 atoms): 11 s on 4 vCPUs (AMD EPYC).", "r²SCAN single point, 9 runs (10 atoms): from 11 s (256 k-points, light settings) to 37 s (256 k-points, spin-polarised, light settings) on 4 vCPUs (AMD EPYC), summing to 3.6 min.", "r²SCAN single point, 2 runs (20 atoms, 128 k-points, spin-polarised, light settings): 10 to 11 s each on 16 vCPUs (AMD EPYC).", "r²SCAN relaxation, 2 runs (10 atoms, 256 k-points, spin-polarised, 5 steps): 18 to 19 s each on 16 vCPUs (AMD EPYC).", "r²SCAN single point with band energies (10 atoms, 288 k-points, bands at 141 k-points): 10 s on 16 vCPUs (AMD EPYC).", "Together these used 33 vCPU-minutes."]}}